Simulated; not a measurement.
{"formula": "C14H6Dy2K2O18", "space_group": "P-1", "property": "effective masses", "method": {"name": "r²SCAN+rVV10 without spin–orbit coupling or phonons, as the bare bands' conductivity masses, averaged over each edge's carriers at 300 K", "program": "Our DFT code and BoltzTraP2 26.3.1"}, "notes": ["A carrier's mass is the harmonic mean over directions.", "The distance to the next band is the least at one k-point, among the states within 0.1 eV of the edge.", "A density-of-states mass gives the effective density of states at 300 K, and can lie under the conductivity mass where a band isn't parabolic.", "Real 4f levels, which are left out, can lie within the gap, and then take the place of a band edge.", "Values are capped at 50 mₑ. A heavier mass is only rough, and the interpolation's noise can make it far too light.", "Coordinates of k are in the reciprocal axes of the conventional cell.", "The remaining notes are on the crystal's structure and ground state.", "Dy is calculated as trivalent, with its 4f electrons held in the core, so their moment and levels are left out. Its PAW file is pslibrary's, regenerated with an added f projector that was set by agreement with VASP.", "The gap in r²SCAN+rVV10 is usually too narrow, but the 4f levels that are left out, above all Pr's and Tb's, can really lie inside a wide gap, and make the real one narrower still."], "caution": "Some of these results are doubtful; see the notes after them.", "values": {"electron_mass_mₑ": 4.5, "electron_masses_by_direction_mₑ": {"along a": 1.5, "at 4° from the normal to the ab plane": "over 50", "at 11° from the normal to the ac plane": "over 50"}, "electron_density_of_states_mass_mₑ": 9.0, "effective_density_of_conduction_states_at_300_K_per_cm3": 6.8e+20, "conduction_bottom_at": "zone-boundary point k = (0, 0.5, −0.5)", "distance_to_the_next_conduction_band_eV": 0.37, "hole_mass_mₑ": 8.3, "hole_masses_by_direction_mₑ": {"at 3° from a": 3.4, "at 14° from b": 16, "normal to the ab plane": "over 50"}, "hole_density_of_states_mass_mₑ": 7.0, "effective_density_of_valence_states_at_300_K_per_cm3": 4.6e+20, "valence_top_at": "Γ", "distance_to_the_next_valence_band_eV": 0.13}, "structure": {"cell": {"a": 6.595, "b": 7.467, "c": 10.795, "alpha": 100.51, "beta": 103.16, "gamma": 106.97}, "sites": [["K", "2i", 0.1271, 0.3745, 0.3956], ["Dy", "2i", 0.1336, 0.8467, 0.2464], ["H", "2i", 0.1367, 0.1748, 0.1101], ["H", "2i", 0.3667, 0.2298, 0.2248], ["H", "2i", 0.4388, 0.7857, 0.9363], ["C", "2i", 0.0316, 0.4373, 0.0449], ["C", "2i", 0.2926, 0.4793, 0.7261], ["C", "2i", 0.3659, 0.1306, 0.8062], ["C", "2i", 0.399, 0.4858, 0.8671], ["C", "2i", 0.4336, 0.3242, 0.904], ["C", "2i", 0.4655, 0.6599, 0.9643], ["C", "2i", 0.4835, 0.0995, 0.5085], ["O", "2i", 0.0071, 0.2658, 0.9878], ["O", "2i", 0.1019, 0.5149, 0.1662], ["O", "2i", 0.1083, 0.3442, 0.6627], ["O", "2i", 0.1616, 0.0349, 0.7565], ["O", "2i", 0.2116, 0.1378, 0.1853], ["O", "2i", 0.3057, 0.1011, 0.4366], ["O", "2i", 0.3648, 0.7586, 0.4078], ["O", "2i", 0.3852, 0.6102, 0.6792], ["O", "2i", 0.4819, 0.927, 0.2152]], "relaxed_in": "r²SCAN+rVV10", "starting_structure": "a measured one from the Crystallography Open Database"}, "ground_state": {"method": "r²SCAN+rVV10", "program": "our DFT code", "energy_above_hull_meV_per_atom": 98, "magnetic_order_without_4f_moments": "none"}, "notes_on_the_results": {"notes": ["The conduction band comes within 0.02 eV of its bottom at the zone-boundary point k = (0, 0, 0.5) too.", "Electrons, whose edge lies at the zone-boundary point k = (0, 0.5, −0.5): 1.52 mₑ along a, 330 at 4° from the normal to the ab plane and 650 at 11° from the normal to the ac plane, with a harmonic mean of 4.52. Their band comes within 0.02 eV of that edge at the zone-boundary point k = (0, 0, 0.5), where the gap counts as direct. Their density-of-states mass, with all bands and valleys, is 8.98 mₑ. At the edge's own wavevector, the next band lies 0.51 eV higher. Among the states within 0.1 eV of the edge, that vertical distance falls to about 0.37 eV.", "The valence band comes within 0.02 eV of its top at the zone-boundary point k = (0, 0, 0.5) too.", "Holes, whose edge lies at Γ: 3.38 mₑ at 3° from a, 15.7 at 14° from b and 430 normal to the ab plane, with a harmonic mean of 8.29. Their band comes within 0.02 eV of that edge at the zone-boundary point k = (0, 0, 0.5), where the gap counts as direct. Their density-of-states mass, with all bands and valleys, is 6.99 mₑ. At the edge's own wavevector, the next band lies 0.24 eV lower. Among the states within 0.1 eV of the edge, that vertical distance falls to about 0.13 eV."], "on_the_method": {"known_error": "We have no test on bands as narrow as its electrons' and holes', whose masses depend strongly on the functional, and whose real carriers often hop as small polarons."}}, "run_times": {"this_property": ["Our DFT code, r²SCAN+rVV10 single point with band energies, 6 runs (42 atoms, 24 k-points): from 10 s (bands at 1 k-point) to 54 s (bands at 320 k-points) on 16 vCPUs (AMD EPYC), summing to 3.5 min.", "BoltzTraP2, band interpolation and Boltzmann transport (42 atoms, 7 bands, 588 irreducible k-points): 6 s on 4 vCPUs (AMD EPYC).", "Together these used 57 vCPU-minutes."]}}